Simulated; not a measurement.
{"formula": "Ti5AgZn4", "space_group": "P4/mmm", "property": "relaxed structure and formation energy", "method": {"name": "r²SCAN", "program": "dft", "known_error": "On alloys and other crystals with few anions or none in our tests, it missed measured formation enthalpies by 0.05 eV per atom and volumes by 1.5% on average. Its competing phases and elements may have used any of our builds. Put on one zero, their energies agreed within 0.13 meV per atom in nine of ten, but about one magnetic run in fifty ended in another state."}, "notes": ["The hull is built from a list of measured and predicted phases of these elements, in the same method. Most of those were relaxed by a learned potential and then loosely by DFT, which in a few left the potential's cell as it was.", "In our tests the cohesive energies of 22 transition metals missed by 0.4 eV per atom on average, and a compound carries its elements' errors in proportion.", "The states at the Fermi level are averaged over about 0.1 eV.", "A label such as Ti1 counts that element's sites, in the structure's order.", "The formation energy is relative to ω-Ti (lower in r²SCAN than its usual form), fcc Ag and hcp Zn.", "Our list of phases has no other structure of this formula, so none was compared.", "r²SCAN can give a metal moments that are too large, or that the real one lacks, and can choose the wrong order."], "caution": "Some of these results are doubtful; see the notes after them.", "structure": {"cell": {"a": 2.835, "c": 19.549}, "sites": [["Ti", "1a", 0, 0, 0], ["Ti", "2g", 0, 0, 0.1957], ["Ti", "2g", 0, 0, 0.3914], ["Ag", "1d", 0.5, 0.5, 0.5], ["Zn", "2h", 0.5, 0.5, 0.098], ["Zn", "2h", 0.5, 0.5, 0.2944]], "relaxed_in": "r²SCAN", "before_relaxation": {"source": "a calculated one from the Alexandria database", "space_group": "P4/mmm", "cell": {"a": 3.086, "c": 16.725}, "sites": [["Ti", "1a", 0, 0, 0], ["Ti", "2g", 0, 0, 0.1928], ["Ti", "2g", 0, 0, 0.3875], ["Ag", "1d", 0.5, 0.5, 0.5], ["Zn", "2h", 0.5, 0.5, 0.0965], ["Zn", "2h", 0.5, 0.5, 0.291]]}}, "values": {"formation_energy_eV_per_atom": -0.198, "energy_above_hull_meV_per_atom": 23, "cohesive_energy_eV_per_atom": 3.42, "band_gap_eV": 0.0, "states_at_fermi_level_per_eV_per_atom": 0.52, "unenhanced_sommerfeld_coefficient_mJ_per_K2_per_mol_of_atoms": 1.23, "density_g_per_cm3": 6.44, "volume_Å3_per_atom": 15.71, "magnetic_order": "antiferromagnetic", "kind_of_order_is_decided_in_this_method": false, "net_moment_μB_per_formula_unit": 0.0, "dimensions_of_bonding": 3, "is_polar": false, "nearest_neighbours_Å": {"Ti–Zn": 2.76, "Ag–Ag": 2.83}, "neighbours": {"Ti1": "8 Zn at 2.77 Å and 4 Ti at 2.83 Å [cuboctahedron]", "Ti2": "8 Zn (4 at 2.77 and 4 at 2.78 Å) and 4 Ti at 2.83 Å [cuboctahedron]", "Ti3": "4 Zn at 2.76 Å, 4 Ti at 2.83 Å and 4 Ag at 2.92 Å [cuboctahedron]", "Ag": "4 Ag at 2.83 Å and 8 Ti at 2.92 Å [cuboctahedron]", "Zn1": "8 Ti at 2.77 Å and 4 Zn at 2.83 Å [cuboctahedron]", "Zn2": "8 Ti (4 at 2.76 and 4 at 2.78 Å) and 4 Zn at 2.83 Å [cuboctahedron]"}, "lowest_mixture_of_other_formulas": [{"formula": "TiZn", "space_group": "P4/mmm", "share_of_atoms": 0.8, "formation_energy_eV_per_atom": -0.263, "structure_is_by_analogy": true}, {"formula": "TiAg", "space_group": "P4/nmm", "share_of_atoms": 0.2, "formation_energy_eV_per_atom": -0.054, "structure_is_from": "the Materials Project"}], "energy_above_that_mixture_meV_per_atom": 23}, "notes_on_the_results": {"notes": ["DFT reaches this structure both by itself and after a learned potential has taken the relaxation's first steps. No distortion of lower symmetry was looked for, except any that an order of spins or orbitals brings, so the crystal may be unstable against one.", "The crystal's relaxation moved far from the starting structure.", "The magnetic order is undecided, since the lowest states are too close to rank with confidence."]}, "run_times": {"relaxation_and_ground_state": ["The learned potential PET-MAD, first guess at the structure, which DFT may not use (10 atoms): 17 s on 4 vCPUs (AMD EPYC).", "r²SCAN single point, 29 runs (10 atoms): from 8 s (256 k-points, light settings) to 35 s (512 k-points, spin-polarised) on 4 vCPUs, summing to 8.7 min.", "r²SCAN single point, 37 runs (spin-polarised): from 9 s (20 atoms, 98 k-points, light settings) to 71 s (40 atoms, 128 k-points) on 16 vCPUs, summing to 13 min.", "r²SCAN relaxation, 14 runs (spin-polarised): from 13 s (10 atoms, 242 k-points, 5 steps) to 3.9 min (40 atoms, 72 k-points, 12 steps) on 16 vCPUs (AMD EPYC), summing to 14 min.", "r²SCAN relaxation (10 atoms, 98 k-points, spin-polarised, 4 steps): 26 s on 4 vCPUs (Intel Xeon).", "r²SCAN single point, 6 runs (spin-polarised): from 31 s (10 atoms, 64 k-points) to 8.4 min (20 atoms, 98 k-points, light settings) on 4 vCPUs, summing to 30 min.", "r²SCAN single point, 8 runs (20 atoms, spin-polarised, light settings): from 53 s (128 k-points) to 2.2 min (121 k-points) on 16 vCPUs (AMD EPYC), summing to 14 min.", "r²SCAN single point with band energies (20 atoms, 338 k-points, bands at 110 k-points, spin-polarised): 40 s on 16 vCPUs (AMD EPYC).", "Together these used 14 vCPU-hours."]}}